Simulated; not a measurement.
{"formula": "GeS", "space_group": "P2_12_12_1", "property": "refractive index and optical absorption", "method": {"name": "r²SCAN by independent particles, moved to HSE06's gap, without excitons, local fields, phonons or spin–orbit coupling", "program": "dft", "known_error": "In our tests on 54 crystals with direct gaps over 1.2 eV, it missed the refractive index measured below the gap by 3% on average, while Abbe numbers were about a quarter too high, and absorption near the edge was often only half the measured."}, "notes": ["The onsets share the error of HSE06's gap. In our tests on 150 semiconductors to which it gave 1 to 4 eV, HSE06 missed the measured gap by 0.3 eV on average, and was up to about 1 eV too narrow in ionic ones.", "Coordinates of k are in the reciprocal axes of the conventional cell.", "The remaining notes are on the crystal's structure and ground state.", "The gap in r²SCAN is typically 20 to 30% too narrow, by our tests."], "caution": "Some of these results are doubtful; see the notes after them.", "values": {"refractive_index_at_long_wavelengths": 3.01, "electronic_permittivity": 9.09, "refractive_index_at_589_nm": 3.48, "refractive_index_at_589_nm_by_polarisation": {"along a": 3.41, "along b": 3.5, "along c": 3.54}, "birefringence_at_long_wavelengths": 0.027, "birefringence_at_589_nm": 0.127, "abbe_number": null, "onset_of_direct_absorption_at_1_per_μm_eV": 1.91, "onset_above_band_gap_eV": 0.16, "onset_of_direct_absorption_at_10_per_μm_eV": 2.64, "direct_absorption_at_589_nm_per_μm": 1.8, "efficiency_of_an_ideal_solar_cell_0.5_μm_thick_by_direct_absorption_percent": 22.0}, "measured": ["Measured on GeS (Pnma): electronic permittivity 14.8 (along c).", "Measured on GeS (Pnma): refractive index 3.5 (single crystal, 298 K, zero-frequency limit, electronic part only).", "Measured on GeS (Pnma): refractive index 3.267 (at 589 nm).", "Measured on GeS (Pnma): refractive index 3.48 (at 589 nm)."], "structure": {"cell": {"a": 5.689, "b": 5.739, "c": 11.359}, "sites": [["Ge", "4a", 0.2309, 0.1453, 0.2509], ["Ge", "4a", 0.2343, 0.4844, 0.971], ["S", "4a", 0.1846, 0.5803, 0.2615], ["S", "4a", 0.1886, 0.8989, 0.544]], "relaxed_in": "r²SCAN", "starting_structure": "a calculated one from the Alexandria database"}, "ground_state": {"method": "r²SCAN", "program": "dft", "energy_above_hull_meV_per_atom": 95, "magnetic_order": "none"}, "notes_on_the_results": {"notes": ["Every transition is moved up by 0.37 eV, which makes the least direct gap 1.79 eV, as in HSE06. The band gap in HSE06 is 1.75 eV, and without phonons nothing is absorbed between the two.", "The transition across r²SCAN's least direct gap, at a point near k = (0, 0.42, 0), is weak: its Kane energy 2|p|²/m is 0.40 eV, as a mean over polarisations (0.11 along a, 0.00 along b and 1.1 along c). The first transition at that point whose mean Kane energy is 1 eV or more lies 0.71 eV higher.", "Some polarisation reaches 1 per μm at 1.82 eV, and at 2.16 eV all of them do, a spread of 0.34 eV. By axis, it is first reached at 2.16 eV along a, 1.92 eV along b and 1.82 eV along c.", "Up to 9 eV, the mean ε₂, smoothed by 0.1 eV, has a peak of 13 at 5.3 eV.", "Light of 589 nm lies above the direct gap, so the index there is the real part of a complex one, which we haven't tested and which can change fast with the wavelength. The mean index rises by 0.5084 from 656 to 486 nm, for an Abbe number of 4.9, which doesn't count, since the crystal absorbs at or near those wavelengths.", "Sunlight (AM1.5G) offers 21.1 mA/cm² above the band gap of 1.75 eV, of which a film 500 nm thick on a mirror, with no reflection at its front, absorbs 16.5. With only the radiative loss of a perfect absorber with that gap, a film's efficiency would be 22.0%.", "The remaining notes are on the crystal's structure and ground state.", "Another structure of this formula, a measured one (COD 2107064) in space group Pnma, whose strongest bonds, judged by their lengths, form layers, lies 51 meV per atom below the crystal."]}, "run_times": {"this_property": ["HSE06 single point with band energies (16 atoms, 75 k-points, bands at 5 k-points): 43 s on 16 vCPUs (AMD EPYC).", "r²SCAN single point with independent-particle optics (16 atoms, 48 k-points, 24-point k-mesh for the optics, 149 bands, k·p interpolation between the k-points): 68 s on 4 vCPUs (AMD EPYC).", "r²SCAN single point with independent-particle optics (16 atoms, 48 k-points, 1 k-point for the optics, 24 empty bands): 41 s on 4 vCPUs (AMD EPYC).", "Together these used 19 vCPU-minutes."]}}